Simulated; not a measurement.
{"formula": "La11Ir4In9", "space_group": "Cmmm", "property": "orbital make-up of the electronic states", "method": {"name": "r²SCAN, with Löwdin's projections of the states", "program": "our DFT code", "known_error": "In our tests on 61 crystals, our DFT code and VASP agreed within 0.05 eV on a centre and 1 point on a share nine times in ten, but another choice of orbitals often changes a share by 10 to 60% of itself, and typically moves a centre by 0.1 eV, or by 0.3 for an early metal's d and 0.7 for a metal's p."}, "notes": ["Our DFT code projects the states on free atoms' orbitals, made orthogonal by Löwdin's method, and our own script averages over energy, so counts and shares are approximate.", "A shell's centre is the mean energy of the middle 80% of its filled states, over all its element's atoms, and its marks are the means around their 10% and 90% points. Its count includes its share of the bonds, so a formally empty shell has one too.", "Energies are from the Fermi level, and states are counted down to −12 eV, or −17 for La 5d, In 5s and In 5p. A shell may have gaps between its marks, so its centre is a mean and needn't be a level. Weight in a distant band can pull a mark far out, and the centre too.", "Densities of states are of both spins, and are converged to about 5%, except beside narrow peaks and in dips. Those at the Fermi level are averaged over about 0.1 eV, so beside a steep edge they take in its tail.", "The rest of the states lies in shells that aren't named, such as most elements' outer s, or in no orbital, as between the atoms. Most metals' empty p shells aren't projected on, so their neighbours' counts and shares take in part of that weight.", "The d shell of La is wide enough to take in part of the neighbours' states, so its weight in the filled states and at the Fermi level can be too high.", "The f shell of La is empty in the free atom, so its count is mixed in from other states, and its weight in the filled states and at the Fermi level depends much on the projection.", "These states are calculated without spin–orbit coupling, which would split In 5p and Ir 5d."], "structure": {"cell": {"a": 15.131, "b": 22.495, "c": 3.937}, "sites": [["La", "2a", 0, 0, 0], ["La", "4g", 0.3138, 0, 0], ["La", "4i", 0, 0.1628, 0], ["La", "4i", 0, 0.3761, 0], ["La", "8p", 0.2481, 0.1693, 0], ["Ir", "8q", 0.1579, 0.3964, 0.5], ["In", "2c", 0.5, 0, 0.5], ["In", "8q", 0.0997, 0.2658, 0.5], ["In", "8q", 0.1503, 0.0685, 0.5]], "relaxed_in": "r²SCAN", "starting_structure": "a calculated one from the Alexandria database"}, "values": {"filled_shells": {"La 5d": {"electrons_per_atom": 2.2, "centre_eV": -2.09, "lower_mark_eV": -5.1, "upper_mark_eV": -0.3}, "La 4f": {"electrons_per_atom": 0.2, "centre_eV": -1.49, "lower_mark_eV": -3.2, "upper_mark_eV": -0.2}, "Ir 5d": {"electrons_per_atom": 8.0, "centre_eV": -2.35, "lower_mark_eV": -3.1, "upper_mark_eV": -1.3}, "In 5s": {"electrons_per_atom": 1.2, "centre_eV": -5.45, "lower_mark_eV": -6.6, "upper_mark_eV": -2.7}, "In 5p": {"electrons_per_atom": 2.0, "centre_eV": -1.72, "lower_mark_eV": -4.4, "upper_mark_eV": -0.3}}, "states_at_the_fermi_level_per_eV_per_atom": 0.67, "mean_states_per_eV_per_atom_in_ranges_from_the_fermi_level": {"−1.5 to 0 eV": 0.72, "−0.3 to 0 eV": 0.71, "0 to 0.3 eV": 0.63, "0 to 1.5 eV": 0.73}, "shares_at_the_fermi_level_percent": {"La 5d": 46, "In 5p": 31, "Ir 5d": 9, "La 4f": 6, "In 5s": 1, "the rest": 7}, "states_at_the_fermi_level_per_eV_per_atom_of_its_element": {"La 5d": 0.67, "La 4f": 0.089, "Ir 5d": 0.36, "In 5s": 0.027, "In 5p": 0.55}}, "ground_state": {"method": "r²SCAN", "program": "our DFT code", "energy_above_hull_meV_per_atom": 0, "magnetic_order": "none"}, "notes_on_the_results": {"notes": ["Within 1.5 eV of the Fermi level the density of states, per eV and atom and averaged over about 0.1 eV, is highest (1.31) at the upper end of that range. Within 1.5 eV of the Fermi level it is lowest (0.53) at +0.45 eV."]}, "run_times": {"this_property": ["Our DFT code, r²SCAN single point with density of states (24 atoms, 81 k-points, 612-point k-mesh for the density of states): 4.5 min on 16 vCPUs (Intel Xeon)."]}}